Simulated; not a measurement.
{"formula": "Ba8Sb5I", "space_group": "I-4", "property": "electric field gradients and quadrupole couplings", "method": {"name": "r²SCAN+rVV10", "program": "dft", "known_error": "In our tests on 74 crystals, 83 quadrupole couplings of various elements lay typically 10% from the measured ones, and within 25% four times in five, though small ones can be far off."}, "notes": ["The gradients are for atoms at rest. Vzz is the tensor's principal value of largest size. A coupling is the size of eQVzz/h, for the isotope's tabulated quadrupole moment Q (Stone, IAEA, INDC(NDS)-0833, 2021). A site's number counts its element's sites in the structure's order.", "Spin–orbit coupling is left out, which can move the gradients at and beside Sb and I. In our tests it moved some heavy elements' by next to nothing, and Bi's in Bi₂Se₃ by over half.", "The remaining notes are on the crystal's structure and ground state.", "The gap in r²SCAN+rVV10 is typically 20 to 30% too narrow, by our tests.", "With spin–orbit coupling a gap in r²SCAN+rVV10 is usually too narrow, so it needn't be nearer the real one than the gap without."], "caution": "Some of these results are doubtful; see the notes after them.", "values": {"sites": {"Ba1": {"Vzz_1e21_V_per_m2": 7.16, "asymmetry": 0.38, "isotope": "137Ba", "quadrupole_coupling_size_MHz": 40.9, "highest_NQR_line_MHz": 20.9}, "Ba2": {"Vzz_1e21_V_per_m2": 9.08, "asymmetry": 0.9, "isotope": "137Ba", "quadrupole_coupling_size_MHz": 51.8, "highest_NQR_line_MHz": 29.2}, "Sb1": {"Vzz_1e21_V_per_m2": 6.31, "asymmetry": 0.0, "isotope": "121Sb", "quadrupole_coupling_size_MHz": 82.9, "highest_NQR_line_MHz": 24.9}, "Sb2": {"Vzz_1e21_V_per_m2": 5.83, "asymmetry": 0.83, "isotope": "121Sb", "quadrupole_coupling_size_MHz": 76.5, "highest_NQR_line_MHz": 20.8}, "I": {"Vzz_1e21_V_per_m2": 2.35, "asymmetry": 0.0, "Vzz_axis": "along c", "isotope": "127I", "quadrupole_coupling_size_MHz": 39.2, "highest_NQR_line_MHz": 11.7}}}, "structure": {"cell": {"a": 10.489, "c": 10.463}, "sites": [["Ba", "8g", 0.0726, 0.3154, 0.9358], ["Ba", "8g", 0.0773, 0.1664, 0.3037], ["Sb", "2a", 0, 0, 0], ["Sb", "8g", 0.1306, 0.2478, 0.6208], ["I", "2c", 0, 0.5, 0.25]], "relaxed_in": "r²SCAN+rVV10", "starting_structure": "a calculated one from the Alexandria database"}, "ground_state": {"method": "r²SCAN+rVV10", "program": "dft", "energy_above_hull_meV_per_atom": 0, "magnetic_order": "none"}, "notes_on_the_results": {"notes": ["By Löwdin's projections, I's p orbital along the axis of Vzz holds 1.76 electrons, and the two across it 1.76 each on average. These counts move charge from anions to cations, so they compare only between sites with like neighbours, and to about 0.03 electron. In our tests an imbalance of under 0.2 electron followed the gradient poorly.", "Where the asymmetry is near 1, Vzz's sign and axis say little."]}, "run_times": {"this_property": ["r²SCAN+rVV10 single point with electric field gradients (14 atoms, 4×4×4 k-mesh): 33 s on 4 vCPUs (Intel Xeon).", "r²SCAN+rVV10 single point (14 atoms, 4×4×4 k-mesh): 94 s on 4 vCPUs (Intel Xeon).", "Together these used 8.5 vCPU-minutes."]}}